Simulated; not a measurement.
{"formula": "Ti3TaTe8", "space_group": "R-3m", "property": "electric field gradients and quadrupole couplings", "method": {"name": "r²SCAN+rVV10", "program": "dft", "known_error": "In our tests on 74 crystals, 83 quadrupole couplings of various elements lay typically 10% from the measured ones, and within 25% four times in five, though small ones can be far off."}, "notes": ["The gradients are for atoms at rest. Vzz is the tensor's principal value of largest size. A coupling is the size of eQVzz/h, for the isotope's tabulated quadrupole moment Q (Stone, IAEA, INDC(NDS)-0833, 2021). A site's number counts its element's sites in the structure's order.", "Spin–orbit coupling is left out, which can move the gradients at and beside Ta and Te. In our tests it moved some heavy elements' by next to nothing, and Bi's in Bi₂Se₃ by over half."], "caution": "Some of these results are doubtful; see the notes after them.", "values": {"sites": {"Ti": {"Vzz_1e21_V_per_m2": -3.39, "asymmetry": 0.21, "Vzz_axis": "at 49° to its shortest bond (to Te)", "isotope": "49Ti", "quadrupole_coupling_size_MHz": 20.3, "highest_NQR_line_MHz": 4.32}, "Ta": {"Vzz_1e21_V_per_m2": -16.9, "asymmetry": 0.0, "isotope": "181Ta", "quadrupole_coupling_size_MHz": 1297, "highest_NQR_line_MHz": 278}, "Te1": {"Vzz_1e21_V_per_m2": -10.6, "asymmetry": 0.0}, "Te2": {"Vzz_1e21_V_per_m2": -12.2, "asymmetry": 0.15}}}, "structure": {"cell": {"a": 7.494, "c": 20.801}, "sites": [["Ti", "9d", 0.5, 0, 0.5], ["Ta", "3b", 0, 0, 0.5], ["Te", "6c", 0, 0, 0.2495], ["Te", "18h", 0.1655, 0.8345, 0.0831]], "relaxed_in": "r²SCAN+rVV10", "starting_structure": "a calculated one from the Alexandria database"}, "ground_state": {"method": "r²SCAN+rVV10", "program": "dft", "energy_above_hull_meV_per_atom": 16, "magnetic_order": "none"}, "notes_on_the_results": {"notes": ["At Ta, Te1 and Te2, a coarser mesh of k-points may change the gradient by up to a quarter, or by 0.04 × 10²¹ V/m² where it is small."]}, "run_times": {"this_property": ["r²SCAN+rVV10 single point with electric field gradients, 2 runs (12 atoms): 13 s (320 k-points) and 16 s (675 k-points) on 16 vCPUs (AMD EPYC)."]}}